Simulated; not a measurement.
{"formula": "NaCa2CeO4", "space_group": "I4/mmm", "property": "relaxed structure and formation energy", "method": {"name": "r²SCAN+U (U = 1 eV on Ce)", "program": "dft", "known_error": "On oxides and halides of Ce and uranium in our tests, it missed measured formation enthalpies by 0.04 eV per atom on average."}, "notes": ["A learned potential took the relaxation's first steps, and DFT finished it. No distortion of lower symmetry was looked for, except any that an order of spins or orbitals brings, so the crystal may be unstable against one.", "The hull is built from a list of measured and predicted phases of these elements, in the same method. Most of those were relaxed by a learned potential and then loosely by DFT, which in a few left the potential's cell as it was.", "The energies of the metals with a U, and of O₂, F₂ and Cl₂, each have a shift that is fitted to measured formation enthalpies.", "A label such as O1 counts that element's sites, in the structure's order.", "The formation energy is relative to bcc Na, fcc Ca, Ce's fitted energy and O₂'s fitted energy.", "Our list of phases has no other structure of this formula, so none was compared.", "The electrons with a U may settle in several states, and this is the lowest that a search found in this cell. The moment on Ce is the spin alone, without the orbital moment, which opposes the spin and is usually larger.", "Its gap is called direct or indirect in the zone of the magnetic cell, which is twice as large as the crystal's primitive cell and folds its bands.", "In our tests on UO₂, CeO₂ and CeF₃, the gap in r²SCAN+U was about 1 to 3 eV too narrow (against the measured gaps in Chen and Kaltsoyannis, J. Phys. Chem. C 126, 11426, 2022; Lukens et al., Chemical Science, 2023; and Itoh et al., Journal of Luminescence, 2009).", "r²SCAN+U can choose the wrong magnetic order, or give one to a crystal that really has none."], "caution": "Some of these results are doubtful; see the notes after them.", "structure": {"cell": {"a": 4.823, "c": 9.928}, "sites": [["Na", "2a", 0, 0, 0], ["Ca", "4d", 0, 0.5, 0.25], ["Ce", "2b", 0, 0, 0.5], ["O", "4c", 0, 0.5, 0], ["O", "4e", 0, 0, 0.2614]], "relaxed_in": "r²SCAN+U (U = 1 eV on Ce)", "before_relaxation": {"source": "a calculated one from the Alexandria database", "space_group": "I4/mmm", "cell": {"a": 4.839, "c": 10.028}, "sites": [["Na", "2a", 0, 0, 0], ["Ca", "4d", 0, 0.5, 0.25], ["Ce", "2b", 0, 0, 0.5], ["O", "4c", 0, 0.5, 0], ["O", "4e", 0, 0, 0.2658]]}}, "values": {"formation_energy_eV_per_atom": -3.122, "energy_above_hull_meV_per_atom": 24, "band_gap_eV": 1.03, "gap_is_direct": false, "least_direct_gap_eV": 1.08, "density_g_per_cm3": 4.42, "volume_Å3_per_atom": 14.43, "magnetic_order": "antiferromagnetic", "kind_of_order_is_decided_in_this_method": false, "net_moment_μB_per_formula_unit": 0.0, "dimensions_of_bonding": 3, "is_polar": false, "nearest_neighbours_Å": {"Ce–O": 2.37, "Ca–O": 2.41, "Na–O": 2.41}, "neighbours": {"Na": "6 O (4 at 2.41 and 2 at 2.60 Å) [NaO₆ octahedron]", "Ca": "6 O (4 at 2.41 and 2 at 2.48 Å) [CaO₆ octahedron]", "Ce": "6 O (2 at 2.37 and 4 at 2.41 Å) [CeO₆ octahedron]", "O1": "2 Na at 2.41 Å, 2 Ce at 2.41 Å and 2 Ca at 2.48 Å", "O2": "1 Ce at 2.37 Å, 4 Ca at 2.41 Å and 1 Na at 2.60 Å"}, "shortest_distances_of_other_pairs_Å": {"Na–Ce": 3.41, "Ca–Ca": 3.41, "Na–Ca": 3.46, "Ca–Ce": 3.46}, "lowest_mixture_of_other_formulas": [{"formula": "CaO", "space_group": "Fm-3m", "share_of_atoms": 0.5, "formation_energy_eV_per_atom": -3.293, "structure_is_from": "the Materials Project"}, {"formula": "NaCeO2", "space_group": "I4_1/amd", "share_of_atoms": 0.5, "formation_energy_eV_per_atom": -2.999, "structure_is_from": "the Materials Project"}], "energy_above_that_mixture_meV_per_atom": 24}, "notes_on_the_results": {"notes": ["The lowest orders that were compared lie within 1 meV per magnetic atom of each other, so in this method the crystal would order only below about 10 K, if at all, unless other pairs of spins couple more strongly.", "Through its 6 O, Na shares edges with 8 Ca and 4 Ce, and corners with 4 Na (Na–O–Na 180°) and 2 Ce. Through its 6 O, Ca shares edges with 4 Na, 4 Ca and 4 Ce, and corners with 6 Ca (Ca–O–Ca 175 to 180°). Through its 6 O, Ce shares edges with 4 Na and 8 Ca, and corners with 2 Na and 4 Ce (Ce–O–Ce 180°).", "The magnetic order is undecided, since the lowest states are too close to rank with confidence.", "The gap depends on the order: in r²SCAN+U and on the same k-points, another state, with a net moment of 1.0 μB per formula unit, has a gap that is 0.10 eV narrower.", "Occupations of the f shells' natural orbitals, out of 1 for each spin, with U = 1 eV on Ce: Ce, majority 0.98, 0.04 × 3, 0.01 × 3 and minority 0.03 × 3, 0.01 × 3, 0.00."]}, "run_times": {"relaxation_and_ground_state": ["The learned potential PET-MAD, first guess at the structure, which DFT may not use (8 atoms): 9 s on 4 vCPUs (Intel Xeon).", "r²SCAN+U single point, 12 runs: from 8 s (8 atoms, 75 k-points, light settings) to 66 s (16 atoms, 64 k-points, spin-polarised, light settings) on 4 vCPUs (Intel Xeon), summing to 6.9 min.", "r²SCAN+U single point (16 atoms, 216 k-points, spin-polarised): 54 s on 16 vCPUs (Intel Xeon).", "r²SCAN+U search for the lowest filling of the orbitals, 2 runs (3×3×3 k-mesh, spin-polarised, light settings): 12 s (8 atoms) and 32 s (16 atoms) on 4 vCPUs (Intel Xeon).", "r²SCAN+U relaxation (8 atoms, 147 k-points, spin-polarised, 6 steps): 78 s on 4 vCPUs (Intel Xeon).", "r²SCAN+U single point with band energies, 2 runs (16 atoms, 216 k-points, spin-polarised): 35 s (bands at 8 k-points) and 59 s (bands at 70 k-points) on 16 vCPUs (Intel Xeon).", "Together these used 76 vCPU-minutes."]}}